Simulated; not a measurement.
{"formula": "V5Al2H2", "space_group": "C2/m", "property": "relaxed structure and formation energy", "method": {"name": "r²SCAN", "program": "dft", "known_error": "On magnetic metals in our tests, it missed measured formation enthalpies by 0.08 eV per atom and volumes by 2% on average. Its competing phases and elements may have used any of our builds. Put on one zero, their energies agreed within 0.13 meV per atom in nine of ten, but about one magnetic run in fifty ended in another state."}, "notes": ["A learned potential took the relaxation's first steps, and DFT finished it. No distortion of lower symmetry was looked for, except any that an order of spins or orbitals brings, so the crystal may be unstable against one.", "In our tests the cohesive energies of 22 transition metals missed by 0.4 eV per atom on average, and a compound carries its elements' errors in proportion.", "The states at the Fermi level are averaged over about 0.1 eV.", "The formation energy leaves out zero-point energy, which matters with so much hydrogen.", "A label such as V1 counts that element's sites, in the structure's order.", "The formation energy is relative to bcc V, fcc Al and H₂ molecules.", "Our list of phases has no other structure of this formula, so none was compared.", "r²SCAN can give a metal moments that are too large, or that the real one lacks, and can choose the wrong order."], "values": {"formation_energy_eV_per_atom": -0.247, "energy_above_hull_meV_per_atom": 56, "cohesive_energy_eV_per_atom": 4.16, "band_gap_eV": 0.0, "states_at_fermi_level_per_eV_per_atom": 0.54, "unenhanced_sommerfeld_coefficient_mJ_per_K2_per_mol_of_atoms": 1.28, "density_g_per_cm3": 4.96, "volume_Å3_per_atom": 11.57, "magnetic_order": "antiferromagnetic", "kind_of_order_is_decided_in_this_method": true, "net_moment_μB_per_formula_unit": 0.0, "dimensions_of_bonding": 3, "is_polar": false, "nearest_neighbours_Å": {"V–H": 1.73, "V–V": 2.52, "V–Al": 2.72}, "neighbours": {"V1": "2 H at 1.73 Å (180° apart), 10 V (4 at 2.59 and 6 at 3.11 to 3.20 Å) and 4 Al at 2.75 Å", "V2": "9 V (4 at 2.52 to 2.58 and 5 at 3.13 to 3.20 Å) and 5 Al (2 at 2.72, 2 at 2.73 and 1 at 2.82 Å)", "V3": "3 H (2 at 1.78 and 1 at 1.79 Å), 10 V (4 at 2.58 to 2.59 and 6 at 2.91 to 3.17 Å) and 3 Al (2 at 2.76 and 1 at 2.82 Å)", "Al": "10 V at 2.72 to 2.82 Å and 3 Al (1 at 3.08 and 2 at 3.17 Å)", "H": "4 V (1 at 1.73, 2 at 1.78 and 1 at 1.79 Å)"}, "lowest_mixture_of_other_formulas": [{"formula": "VH", "space_group": "Cccm", "share_of_atoms": 0.444, "formation_energy_eV_per_atom": -0.279, "structure_is_from": "OQMD"}, {"formula": "VAl", "space_group": "P2_1/m", "share_of_atoms": 0.333, "formation_energy_eV_per_atom": -0.351, "structure_is_from": "OQMD"}, {"formula": "V3Al", "space_group": "Fm-3m", "share_of_atoms": 0.222, "formation_energy_eV_per_atom": -0.278, "structure_is_from": "our own calculations"}], "energy_above_that_mixture_meV_per_atom": 56}, "structure": {"cell": {"a": 9.348, "b": 3.171, "c": 7.069, "beta": 96.31}, "sites": [["V", "2a", 0, 0, 0], ["V", "4i", 0.1551, 0, 0.4268], ["V", "4i", 0.2999, 0, 0.848], ["Al", "4i", 0.429, 0, 0.2931], ["H", "4i", 0.1865, 0, 0.0365]], "relaxed_in": "r²SCAN", "before_relaxation": {"source": "a calculated one from the Alexandria database", "space_group": "C2/m", "cell": {"a": 9.388, "b": 3.161, "c": 7.04, "beta": 96.44}, "sites": [["V", "2a", 0, 0, 0], ["V", "4i", 0.1594, 0, 0.4277], ["V", "4i", 0.3003, 0, 0.8436], ["Al", "4i", 0.4299, 0, 0.2934], ["H", "4i", 0.1872, 0, 0.0349]]}}, "notes_on_the_results": {"notes": ["The hull is built from a list of measured and predicted phases of these elements, in the same method. Most of those were relaxed by a learned potential and then loosely by DFT, which in a few left the potential's cell as it was. Where a further search of such a phase's structure and magnetic order ended lower and lowers the hull, that result counts.", "Through its 2 H, V1 shares corners with 6 V (V–H–V 95 to 124°). Through its 3 H, V3 shares edges with 2 V, and corners with 5 V (V–H–V 95 to 126°). That count leaves out Al.", "The relaxed crystal is itself among the listed phases, one from Alexandria."]}, "run_times": {"relaxation_and_ground_state": ["The learned potential PET-OMat, first guess at the structure, which DFT may not use (9 atoms): 13 s on 4 vCPUs (AMD EPYC).", "r²SCAN single point, 4 runs (9 atoms): from 5 s (400 k-points, light settings) to 9 s (96 k-points, spin-polarised) on 4 vCPUs (AMD EPYC), summing to 27 s.", "r²SCAN single point, 35 runs: from 4 s (9 atoms, 960 k-points) to 97 s (9 atoms, 960 k-points, spin-polarised) on 16 vCPUs, summing to 8.5 min.", "r²SCAN relaxation, 7 runs: from 5 s (9 atoms, 384 k-points, 6 steps) to 1.9 min (18 atoms, 192 k-points, spin-polarised, 8 steps) on 16 vCPUs, summing to 3.4 min.", "r²SCAN single point with band energies (18 atoms, 480 k-points, bands at 333 k-points, spin-polarised): 54 s on 16 vCPUs (Intel Xeon).", "Together these used 3.4 vCPU-hours."]}}